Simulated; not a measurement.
{"formula": "Rb3Sm3US8", "space_group": "R-3m", "property": "orbital make-up of the electronic states", "method": {"name": "r²SCAN+rVV10, with Löwdin's projections of the states", "program": "our DFT code", "known_error": "In our tests on 61 crystals, our DFT code and VASP agreed within 0.05 eV on a centre and 1 point on a share nine times in ten, but another choice of orbitals often changes a share by 10 to 60% of itself, and typically moves a centre by 0.1 eV, or by 0.3 for an early metal's d and 0.7 for a metal's p."}, "notes": ["Our DFT code projects the states on free atoms' orbitals, made orthogonal by Löwdin's method, and our own script averages over energy, so counts and shares are approximate.", "A shell's centre is the mean energy of the middle 80% of its filled states, over all its element's atoms, and its marks are the means around their 10% and 90% points. Its count includes its share of the bonds, so a formally empty shell has one too.", "Energies are from the valence-band top, and states are counted down to −12 eV, or −17 for Rb 4p, Sm 5d, U 6d and S 3p. A shell may have gaps between its marks, so its centre is a mean and needn't be a level. Weight in a distant band can pull a mark far out, and the centre too.", "In reality the 5f states of U are much changed by spin–orbit coupling and by correlation, which are left out, so their figures are only a rough guide.", "The shares of the highest filled and the lowest empty state are means over any states that are degenerate with them. Those within 0.3 eV can differ, since a flatter band nearby can outweigh that state.", "The rest of the states lies in shells that aren't named, such as most elements' outer s, or in no orbital, as between the atoms. Most metals' empty p shells aren't projected on, so their neighbours' counts and shares take in part of that weight.", "The d shells of Sm and U are wide enough to take in part of the neighbours' states, so their weight in the filled states can be too high.", "These states are calculated without spin–orbit coupling, which would split Rb 4p.", "The remaining notes are on the crystal's structure and ground state.", "Sm is calculated as trivalent, with its 4f electrons held in the core, so their moment and levels are left out. Its PAW file is pslibrary's, regenerated with an added f projector that was set by agreement with VASP.", "Sm's empty 4f level may really lie below the conduction band, and narrow the gap.", "A partly filled 5f shell has several states in r²SCAN, and a calculation can end in one that is up to 0.1 eV per atom above the lowest, with another gap and another ranking of the magnetic orders.", "The ground state's moments on uranium are the spins alone, without the orbital moments that spin–orbit coupling brings. The real moments on uranium, and their order, may be quite different, or they may vanish.", "r²SCAN puts the filled 5f levels of uranium too high and the empty ones too low, so the real gap may be much wider than r²SCAN's.", "r²SCAN+rVV10 can choose the wrong magnetic order, or give one to a crystal that really has none."], "caution": "The crystal's structure or ground state is in some doubt; see the notes after the results.", "values": {"filled_shells": {"Rb 4p": {"electrons_per_atom": 6.0, "centre_eV": -11.21, "lower_mark_eV": -11.7, "upper_mark_eV": -11.0}, "Sm 5d": {"electrons_per_atom": 1.8, "centre_eV": null, "lower_mark_eV": null, "upper_mark_eV": -2.3}, "U 6d": {"electrons_per_atom": 2.3, "centre_eV": null, "lower_mark_eV": null, "upper_mark_eV": -2.6}, "U 5f": {"electrons_per_atom": 2.8, "centre_eV": -0.73, "lower_mark_eV": -2.4, "upper_mark_eV": 0.0}, "S 3p": {"electrons_per_atom": 4.8, "centre_eV": -2.61, "lower_mark_eV": -3.6, "upper_mark_eV": -1.7}}, "shares_within_0.3_eV_of_the_valence_band_top_percent": {"U 5f": 88, "S 3p": 9, "Sm 5d": 2, "the rest": 1}, "shares_within_0.3_eV_of_the_conduction_band_bottom_percent": {"U 5f": 78, "S 3p": 11, "Sm 5d": 7, "the rest": 4}, "shares_of_the_highest_filled_state_percent": {"U 5f": 87, "S 3p": 11, "Sm 5d": 1, "the rest": 1}, "shares_of_the_lowest_empty_state_percent": {"U 5f": 78, "Sm 5d": 12, "S 3p": 7, "U 6d": 1, "the rest": 3}}, "structure": {"cell": {"a": 8.196, "c": 23.123}, "sites": [["Rb", "9d", 0.5, 0, 0.5], ["Sm", "9e", 0.5, 0, 0], ["U", "3a", 0, 0, 0], ["S", "6c", 0, 0, 0.268], ["S", "18h", 0.1622, 0.8378, 0.0635]], "relaxed_in": "r²SCAN+rVV10", "starting_structure": "a calculated one from the Alexandria database"}, "ground_state": {"method": "r²SCAN+rVV10", "program": "our DFT code", "energy_above_hull_meV_per_atom": 9, "magnetic_order_without_4f_moments": "antiferromagnetic"}, "notes_on_the_results": {"notes": ["Part of Sm 5d lies far down, among the s bands, which pull its lower mark down to −12.0 eV, and can pull its centre too, which comes out at −3.84 eV, so neither is given as a value.", "Part of U 6d lies far down, among the s bands, which pull its lower mark down to −12.5 eV, and can pull its centre too, which comes out at −4.75 eV, so neither is given as a value.", "The highest energy at which Rb 4p holds most of the states is −10.82 eV, and the next band begins 6.55 eV above that.", "The remaining notes are on the crystal's structure and ground state.", "A further run in VASP shows that spin–orbit coupling may open, close or invert a gap in the ground state."]}, "run_times": {"this_property": ["Our DFT code, r²SCAN+rVV10 single point with density of states (30 atoms, 48 k-points, 256-point k-mesh for the density of states, spin-polarised): 11 min on 16 vCPUs (AMD EPYC)."]}}